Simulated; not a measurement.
{"formula": "ScB2", "space_group": "P6/mmm", "property": "the elastic constants, and the bulk, shear and Young's moduli", "method": {"name": "small strains, starting from the crystal as relaxed in rev-vdW-DF2", "program": "VASP 6.6.1", "run_in": "rev-vdW-DF2", "as_run": ["VASP strained the relaxed crystal, in rev-vdW-DF2."], "in_general": "The cell is strained slightly along each independent direction, its atoms are relaxed, and the elastic constants are read from the stresses, in the ground state's own method and magnetic order. The moduli are Hill's means for a dense polycrystal at 0 K. They say how a perfect crystal gives at first, and nothing of when it yields or breaks. Our DFT code, VASP or ABINIT gives the forces and stresses, and our own scripts fit the constants to them. Outside our DFT code they also relax the atoms, and they correct VASP's stress for its cutoff."}, "notes": ["VASP strained the relaxed crystal, in rev-vdW-DF2."], "structure": {"cell": {"a": 3.135, "c": 3.507}, "sites": [["Sc", "1a", 0, 0, 0], ["B", "2d", "1/3", "2/3", 0.5]], "relaxed_in": "rev-vdW-DF2", "starting_structure": "a measured one from the Crystallography Open Database"}, "values": {"bulk_modulus_in_GPa": 195, "shear_modulus_in_GPa": 198, "Young's_modulus_in_GPa": 444}, "notes_on_the_results": {"notes": ["Elastic constants in GPa (atoms relaxed under strains of about 2%, x along a and y in the plane of a and b): C₁₁ = 501, C₁₂ = 50.3, C₁₃ = 71.5, C₃₃ = 379, C₄₄ = 188.", "A polycrystal, by Hill's mean: bulk modulus 195 GPa, shear modulus 198 GPa, Young's modulus 444 GPa, Poisson's ratio 0.12."]}, "run_times": {"this_calculation": ["The learned potential PET-OMat, finite-difference Hessian to precondition DFT's relaxation, 4 runs (3 atoms): 1 to 10 s each on 4 vCPUs (AMD EPYC), summing to 22 s.", "VASP, rev-vdW-DF2 relaxation in a fixed cell for the elastic constants, 4 runs (3 atoms, 11,109 k-points): from 46 s (1 step) to 4.7 min (2 steps) on 16 vCPUs (AMD EPYC), summing to 10 min.", "Together these used 2.8 vCPU-hours."]}}